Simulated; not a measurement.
{"film": "Rh", "face": "Rh(211)", "precursor": "Rh(acac)(cod)", "co_reactants": ["H2O"], "abbreviations": {"Hacac": "acetylacetone (enol), C5H8O2", "acac": "acetylacetonate, C5H7O2", "cod": "1,5-cyclooctadiene, C8H12"}, "about": "A calculated cycle of thermal atomic layer deposition (ALD), in growth on one face of the film itself, so it says nothing of nucleation on another material. Its values are calculated, and use a measurement only where they say so. The precursor and the process may never have been tried, and volatility wasn't calculated. * marks an adsorbed species, (g) a gas and (s) a solid. Formulas show which atoms are joined, and no multiple bonds.", "caveat": "In rev-vdW-DF2's tests of this slab with Cl, CO and an adatom, a finer k-mesh than the energies' moved an energy of adsorption by up to 0.02 eV (1.3%), a wider cell (where the site was the same) by 0.006 eV (0.4%), and more held layers by 0.03 eV (1.7%), where the percentages are of those energies' mean size. The clean slab has no moment in rev-vdW-DF2, but r²SCAN+rVV10 has a magnetic state that is 2 meV an atom lower, which isn't used.", "series": ["Thermal ALD on Rh(211) with H2O, in which the metal's precursor changes", "Thermal ALD on Rh(211) from Rh(acac)(cod), in which the co-reactant changes", "Thermal ALD from Rh(acac)(cod) and H2O, in which the film or its face changes"], "conditions": "Rh(acac)(cod) at 10 Pa for 2 s, then H2O at 100 Pa for 10 s, each followed by 5 s in vacuum.", "method": {"slab": "The slab was cut from the crystal at rev-vdW-DF2's lattice (a = 3.811 Å), and is 8.4 Å thick, with its lowest 50% of atoms held. It has (111) terraces three atoms wide, between (100) steps.", "dft": "Plane-wave PAW DFT in our DFT code. Each adsorbed fragment and each step was calculated alone on a slab about 11 to 14 Å wide. Learned potentials proposed poses and paths, and rev-vdW-DF2 gave the structures and the adsorbates' harmonic vibrations. r²SCAN+rVV10, optB88-vdW and RPBE are single points on those. optB88-vdW is close kin to rev-vdW-DF2, so their agreement shows little. RPBE has no dispersion, and can leave a molecule unbound on those structures, which acts as a false barrier to its landing, so its kinetics means little for bulky precursors.", "network": "The steps were listed by rule: the loss of each ligand, the scissions of small fragments, chosen transfers of H and of ligands, and the ways to volatile products. A step outside that list may be faster. A metal complex or silane that any of our cycles doses is taken only in the pose in which it lands, even where a step makes it on the face. Some have a form that is lower by 0.2 to about 2 eV, so such a step can be far too slow. A larger ligand breaks down only by the one or two routes that a rough search with the learned potential PET-MAD found easiest, and takes H in one order. That choice matters: for one Ru precursor, adding other cycles' carbon fragments cut the growth 7 to 600 times, and the precursor's own deposition thousands of times.", "rates": "Harmonic transition-state theory, on the adsorbates' own modes less a saddle's lowest, with those under 50 cm⁻¹ raised to that, and ideal gases with their full entropy. There's no tunnelling, and equivalent paths count once. Diffusion and a molecule's landing in its adsorbed state are assumed to have no barrier. An atom joins or leaves a solid, with no barrier, as a bare adatom. On a flat face a lone one usually lies well above the solid, so the last ligand may leave more easily at a real step or island. A metal atom can also do so with one of the face's O, as at a kink, and in a further run with one halogen. Either can give etching, which may or may not be real. Where DFT's layers of a compound film's own elements, or of Al or Zn, gather into islands, atoms also pass straight between those and the solids, which can speed etching as well as growth, though a step's values are a lone adatom's. Other atoms first have to leave theirs.", "simulation": "Our own mean-field rate equations, with 15 sites a nm² and nothing fitted to measurements, ran from the clean face for up to 100 cycles. Residues can go on building up for thousands, so even a growth that isn't marked as still changing may later fall, or stop. By-products never return, one with a metal, Si or B but no C or H leaves no faster than its vapour pressure in that functional allows (where it isn't also a reactant, and the calculated solids and 100 Pa of O2 can make it up; RPBE's is often many powers of ten above the others', and can give false etching), and the face keeps its structure. In a cycle, residues stay on top and block the face, and a solid that their chemical potentials favour is only noted. The precursor was also run by itself, on the steps that all its cycles on this face share, and once more with its metal's carbides, nitrides, oxides and phosphides free to grow and one atomic layer of the film within reach. Any carbon of its own can also become graphite, with no barrier, in a third such run, and in no other. In those three its own O, and its N except on a nitride, are crowded as its other fragments are. No other solid has a surface of its own, so the model can miss the growth of an oxide that ends a real window. The cycles ended sooner only where they repeated exactly, or were very slow to integrate. Any others are marked as still changing if their deposit varied by over 5% plus 0.005 atoms a nm² in the last 30, unless they swing. A swing's mean can depend on the time steps. Bare foreign adatoms that are under 1e-20 a site name no solid, unless the face also holds islands of them, or bare carbon chains.", "crowding": "A fragment's binding weakens as in DFT's layers of it, or of one with the same two or more atoms other than H, and steeply beyond the densest, which a small cell can make too sharp for a large ligand. Any other, and NH3, is raised by the layer's spreading pressure times its van der Waals footprint, and if it's volatile by at most its binding. Any attraction in DFT's layers is left out, unless single atoms gather into islands. A gas with a calculated vapour pressure counts as volatile above 1e-4 Pa, a sharp switch that can itself start or stop the growth. Only this cycle's own layers lend their curves, so another cycle on this face may crowd the same fragment differently. A molecule that may lie on top of the layer takes almost no room, so one that evaporates slowly can pile up past a layer. A metal complex's saddle is raised as its reactants are, and any other by the mean of its two sides. There are no hydrogen bonds between unlike species, so NH3 and H2O are hindered too much. In 5678 of our rev-vdW-DF2 calculations of a fragment or a saddle in a layer of another, made after this rule was chosen, the mean rise was 0.52 eV, and 0.80 eV by this rule, whose mean error was 0.50 eV (77% of the rises' mean size). 40% of those layers were of O, CO, Cl or F, and 75% on pure metals. A full layer can jam, since a step's products need their whole size in it, which can give a false lack of growth. Growth can be very sensitive to those sizes: making one residue 7% smaller cut one cycle's a hundredfold, and giving fragments that differ only in H their own sizes, in place of one, moved some onsets by over 200 K, in several functionals alike. The model also assumes that H crowds only H, that bare metal atoms crowd only each other, that a co-reactant's own O, N, halogen, Si, B, Al or Zn species crowd only each other (but for O beside a halide or oxide precursor), and that all the rest crowd each other. In DFT's layers those groups do crowd each other. The assumption stands in for a real layer's defects and for reactions on top of it, so the groups' amounts can add up to more than a real face holds. One further run has a single group. Where a layer was calculated in two cells, and its lone fragment binds more strongly in the wider one than in the narrower, that gain is left out, as is any smaller repulsion."}, "checks_against_measurements": ["This model missed our pass mark against published processes (70% of each outcome right, and temperatures within 50 K, better than guessing their median and 75% in order). So did an earlier version, whose cases guided its changes. It ran at its own doses, on flat faces, and is fitted to no case, but wasn't built blind to any. Growth counted, self-limited or not, at any temperature that the paper tried, unless one foreign solid stayed favoured. The figures are rev-vdW-DF2's. Its new cases are too few for a pass. Of 6 processes that grew the metal, it grew it in 3, but all of those are just old cases with one more dose. In 6 that grew an oxide or a nitride, it grew no metal, but nothing else either. For 7 precursors, its temperatures of decomposition were a mean 219 K from the published ones (42% of the absolute temperature; +162 K with its sign), or 120 K (23%; +40 K) if their carbon can become graphite, against 85 K for guessing their median. Many of the published ones are only upper bounds, and one is disputed. On the old cases, which are no test of the changes, it grew the metal in 19 of the 24 that did (RPBE in 4, and rev-vdW-DF2 in 2 if every adsorbate crowds every other), and wrongly in 3 of the 11 that didn't. It was off by 78 K (16%; +58 K) in 18 lowest reported temperatures of growth, against 47 K for guessing, and by 267 K (50%; +255 K) in 8 of decomposition, or 126 K (24%; +37 K) with graphite, against 86 K. Temperatures outside 50 to 650 °C count as those ends, and without graphite 9 of the 15 precursors didn't decompose below 650 °C. Most of the processes that grew the metal burn the ligands of Ru, Rh or Ir, and none confirms the model's growth from a chloride, or of a silicide or an aluminide.", "Against the tabulated enthalpies of 26 whole reactions of 12 precursors (halides, carbonyls and RuO₄), for each molecule of precursor, the mean absolute error was 1.57 eV (47% of the mean size) in rev-vdW-DF2, 1.59 (47%) in r²SCAN+rVV10, 1.94 (57%) in optB88-vdW and 1.76 (52%) in RPBE. Every one was too far uphill in every method, so the methods' spread doesn't show this error. VASP repeated three of them in all but RPBE, and was a further 0.05 to 0.36 eV uphill (2% to 13% of the error). In rev-vdW-DF2, 93 differences between them of over 0.3 eV (5.1 on average) were 15% off, and 95% had the right sign. So rev-vdW-DF2 missed our pass mark (0.5 eV and 15%). For 3 that burn two precursors' ligands, the mean absolute error was 5.53 eV (8.9% of the mean size) in rev-vdW-DF2, 4.46 (7.1%) in r²SCAN+rVV10, 5.67 (9.1%) in optB88-vdW and 4.88 (7.8%) in RPBE. So rev-vdW-DF2 missed our pass mark (the same).", "Against 15 barriers of small molecules on Ru, Rh, Ir and NiAl, derived from measurements (three are those of functionals that match molecular beams, one of them RPBE), the mean absolute error was 0.41 eV (46% of the mean size) in rev-vdW-DF2, 0.50 (55%) in r²SCAN+rVV10, 0.35 (39%) in optB88-vdW and 0.16 (18%) in RPBE. On average rev-vdW-DF2 put the 7 from the gas 0.56 eV (77%) too low, the 5 splittings on the surface 0.29 eV (31%) too low and the 3 recombinations 0.28 eV (22%) too high. In rev-vdW-DF2, 29 differences between them of over 0.2 eV (0.87 on average) were 58% off, and 86% had the right sign. So rev-vdW-DF2 missed our pass mark (0.2 eV and 25%, with differences under 50% off and 85% right in sign). RPBE met it. Trends between faces are barely tested. No measured case had a halogen, a precursor or a large ligand, or was on Mo or a silicide.", "Against 9 binding energies of H, O and small molecules on Ru, Rh and Ir, derived from measurements, the mean absolute error was 0.33 eV (29% of the mean size) in rev-vdW-DF2, 0.49 (43%) in r²SCAN+rVV10, 0.33 (29%) in optB88-vdW and 0.29 (25%) in RPBE. In rev-vdW-DF2, all of them were too strong. RPBE's error is mostly that of NH₃ and two alkanes, which it binds too weakly or not at all. In rev-vdW-DF2, 7 differences between them of over 0.2 eV (0.61 on average) were 25% off, and 100% had the right sign. So rev-vdW-DF2 missed our pass mark (0.2 eV and 25%, with differences under 50% off and 85% right in sign). Trends between faces are barely tested. No measured case had a halogen, a precursor or a large ligand, or was on Mo or a compound."], "this_network": {"fragments": 100, "steps": {"with a saddle": 133, "with no saddle on their lowest proposed path": 1, "with an estimated top": 1}, "layers": 12}, "how_steps_are_given": "Each functional's list is the reaction energy and the barrier (electronic, in eV), and log10 of the rate constant per second at 200, 300 and 400 °C. All are for the bare face, and count from reactants that lie apart, so crowding changes them. A rate is the constant times each reactant's coverage, and a landing's is for one site at its dose's pressure. The bonds and the prefactor are rev-vdW-DF2's, and the prefactor goes with the electronic barrier at 300 °C. The lists of fastest steps rank only scissions, chosen transfers and desorption, and not additions or most other reverse steps, which may be faster.", "cycle": {"simulation": "rev-vdW-DF2's at 325 °C", "outcome": "self-limited growth", "its last cycle's balance for each Rh atom, to two figures, without traces but with side reactions, which an endless supply of gas can make huge": "Rh(acac)(cod)(g) + 22 H2O(g) → Rh(s) + 10 CO2(g) + 2.5 CO(g) + 31 H2(g)", "route": "One closed route along that cycle's net flows, for one unit of Rh. Others run beside it, so its net reaction needn't be the balance.", "net": {"reaction": "Rh(acac)(cod)(g) + 19 H2O(g) → Rh(s) + 8 CO2(g) + 5 CO(g) + 57/2 H2(g)", "electronic energy, and free energy at 200, 300 and 400 °C with each gas at 1 bar, in eV": {"rev-vdW-DF2": [16.08, -1.74, -4.32, -6.96], "r²SCAN+rVV10": [18.79, 0.97, -1.6, -4.25], "optB88-vdW": [14.8, -3.02, -5.6, -8.24], "RPBE": [14.08, -3.75, -6.32, -8.97]}, "agreement": "The functionals agree on the sign at 300 °C, where they differ by up to 4.72 eV, or 106% of its mean size.", "by_other_methods": {"about": "Enthalpy at 298 K, partly from measurement. The gases and the solid's free atoms are in each method, in Gaussians, with rev-vdW-DF2's vibrations. The atoms condense by their elements' measured enthalpies of sublimation (CRC Handbook, 2000), and a compound forms from its elements in rev-vdW-DF2. It has no spin–orbit coupling, whose lowering of a heavy atom would put deposition further downhill. No rate or simulation uses it. Against the tabulated enthalpies of 12 reductions of gaseous halides and oxides by H₂, the mean absolute error was 0.46 eV (20% of the mean size) in ωB97M-V, 0.55 (23%) in ωB97M(2) and 0.35 (15%) in CCSD(T). So ωB97M-V missed our pass mark (0.5 eV and 15%). On the 26 reactions by which the slabs' methods were checked, the mean absolute error was 0.72 eV (21% of the mean size) in ωB97M-V, 0.85 (25%) in ωB97M(2) and 0.32 (9.4%) in CCSD(T). On the 3 that burn ligands, the mean absolute error was 1.68 eV (2.7% of the mean size) in ωB97M-V, 1.68 (2.7%) in ωB97M(2) and 0.32 (2.1%) in CCSD(T) (on the 1 that gave a value). No scored case had Rh or Ir.", "enthalpy_at_25_°C_eV": {"CCSD(T)": 12.55, "ωB97M-V": 12.54, "ωB97M(2)": 12.26}}}, "doses": [{"dose": "Rh(acac)(cod)", "sum": "Rh(acac)(cod)(g) + 3 O* → Rh(s) + 2 CCHCHC* + 5 CO(g) + 15/2 H2(g)", "steps": [{"step": "Rh(acac)(cod)(g) → Rh(acac)(cod)*", "rev-vdW-DF2": [-3.51, 0.0, 3.7, 3.6, 3.6], "r²SCAN+rVV10": [-4.26, 0.0, 3.7, 3.6, 3.6], "optB88-vdW": [-3.45, 0.0, 3.7, 3.6, 3.6], "RPBE": [-0.16, 0.0, -0.2, -0.6, -0.8]}, {"step": "Rh(acac)(cod)* → Rh(cyclo[CCH2CH2CHCHCH2CH2CH])(acac)* + H*", "rev-vdW-DF2": [-0.44, 0.27, 11.4, 11.8, 12.0], "r²SCAN+rVV10": [-0.45, 0.3, 11.1, 11.5, 11.8], "optB88-vdW": [-0.32, 0.26, 11.4, 11.8, 12.1], "RPBE": [-0.3, 0.28, 11.3, 11.7, 12.0], "bonds_at_the_saddle": "C–H 1.59 Å", "log10_prefactor": 14.1}, {"step": "Rh(cyclo[CCH2CH2CHCHCH2CH2CH])(acac)* → Rh(acac)* + cyclo[CCH2CH2CHCHCH2CH2CH]*", "rev-vdW-DF2": [-0.37, 0.07, 11.8, 11.9, 12.0], "r²SCAN+rVV10": [-0.42, 0.08, 11.7, 11.9, 12.0], "optB88-vdW": [-0.36, 0.06, 11.9, 12.1, 12.1], "RPBE": [-0.62, 0.04, 12.2, 12.3, 12.3], "bonds_at_the_saddle": "Rh–C 2.47 Å", "log10_prefactor": 12.6}, {"step": "cyclo[CCH2CH2CHCHCH2CH2CH]* → cyclo[CCH2CH2CHCHCHCH2CH]* + H*", "rev-vdW-DF2": [-0.31, 0.43, 9.3, 10.0, 10.4], "r²SCAN+rVV10": [-0.32, 0.47, 9.0, 9.7, 10.2], "optB88-vdW": [-0.29, 0.49, 8.8, 9.5, 10.0], "RPBE": [-0.15, 0.58, 7.8, 8.7, 9.3], "bonds_at_the_saddle": "C–H 1.46 Å", "log10_prefactor": 13.8}, {"step": "cyclo[CCH2CH2CHCHCHCH2CH]* → cyclo[CCCH2CH2CHCHCHCH2]* + H*", "rev-vdW-DF2": [-0.58, 0.37, 10.1, 10.6, 11.0], "r²SCAN+rVV10": [-0.76, 0.28, 11.1, 11.4, 11.7], "optB88-vdW": [-0.51, 0.46, 9.1, 9.8, 10.3], "RPBE": [-0.33, 0.65, 7.1, 8.2, 8.9], "bonds_at_the_saddle": "C–H 1.50 Å", "log10_prefactor": 13.9}, {"step": "cyclo[CCCH2CH2CHCHCHCH2]* → cyclo[CCCH2CH2CCHCHCH2]* + H*", "rev-vdW-DF2": [0.28, 0.83, 6.3, 7.5, 8.3], "r²SCAN+rVV10": [0.26, 0.84, 6.2, 7.5, 8.3], "optB88-vdW": [0.42, 0.99, 4.6, 6.1, 7.2], "RPBE": [0.66, 1.23, 2.1, 4.0, 5.4], "bonds_at_the_saddle": "C–H 1.62 Å", "log10_prefactor": 14.8}, {"step": "cyclo[CCCH2CH2CCHCHCH2]* → cyclo[CCCH2CHCCHCHCH2]* + H*", "rev-vdW-DF2": [-0.13, 0.61, 7.7, 8.7, 9.3], "r²SCAN+rVV10": [-0.19, 0.63, 7.5, 8.5, 9.2], "optB88-vdW": [-0.06, 0.69, 6.9, 8.0, 8.8], "RPBE": [-0.01, 0.71, 6.7, 7.8, 8.6], "bonds_at_the_saddle": "C–H 1.59 Å", "log10_prefactor": 14.1}, {"step": "Rh(acac)* → Rh(CH3C(O)CHC(CH2)O)* + H*", "rev-vdW-DF2": [-0.56, 0.42, 9.5, 10.0, 10.4], "r²SCAN+rVV10": [-0.66, 0.42, 9.6, 10.1, 10.5], "optB88-vdW": [-0.5, 0.51, 8.6, 9.3, 9.8], "RPBE": [-0.29, 0.55, 8.2, 9.0, 9.5], "bonds_at_the_saddle": "C–H 1.44 Å", "log10_prefactor": 13.8}, {"step": "Rh(CH3C(O)CHC(CH2)O)* → Rh* + CH3C(O)CHC(CH2)O*", "rev-vdW-DF2": [0.36, 1.07, 2.0, 4.0, 5.3], "r²SCAN+rVV10": [0.38, 1.02, 2.5, 4.3, 5.7], "optB88-vdW": [0.37, 1.06, 2.1, 4.0, 5.4], "RPBE": [0.27, 1.01, 2.6, 4.5, 5.8], "bonds_at_the_saddle": "Rh–O 3.00 Å", "log10_prefactor": 13.3}, {"step": "cyclo[CCCH2CHCCHCHCH2]* → cyclo[CCCH2CHCCCHCH2]* + H*", "rev-vdW-DF2": [-0.33, 0.27, 10.9, 11.3, 11.6], "r²SCAN+rVV10": [-0.38, 0.26, 11.0, 11.4, 11.6], "optB88-vdW": [-0.3, 0.31, 10.5, 11.0, 11.3], "RPBE": [-0.32, 0.29, 10.7, 11.1, 11.4], "bonds_at_the_saddle": "C–H 1.58 Å", "log10_prefactor": 13.7}, {"step": "cyclo[CCCH2CHCCCHCH2]* → CCHCH2CCCH2CHC*", "rev-vdW-DF2": [-0.37, 0.92, 4.0, 5.6, 6.8], "r²SCAN+rVV10": [-0.47, 0.91, 4.1, 5.7, 6.9], "optB88-vdW": [-0.29, 0.95, 3.6, 5.4, 6.6], "RPBE": [-0.28, 0.92, 3.9, 5.6, 6.8], "bonds_at_the_saddle": "C–C 1.94 Å", "log10_prefactor": 13.7}, {"step": "CH3C(O)CHC(CH2)O* → CH2C(O)CHC(CH2)O* + H*", "rev-vdW-DF2": [-0.23, 0.53, 8.3, 9.0, 9.6], "r²SCAN+rVV10": [-0.37, 0.48, 8.8, 9.4, 9.9], "optB88-vdW": [-0.19, 0.59, 7.7, 8.5, 9.2], "RPBE": [0.18, 0.84, 5.0, 6.4, 7.3], "bonds_at_the_saddle": "C–H 1.42 Å", "log10_prefactor": 13.7}, {"step": "CH2C(O)CHC(CH2)O* → CH2C(O)CHC(CH)O* + H*", "rev-vdW-DF2": [-0.08, 0.58, 8.1, 9.0, 9.6], "r²SCAN+rVV10": [-0.18, 0.55, 8.4, 9.3, 9.8], "optB88-vdW": [0.03, 0.69, 6.9, 8.0, 8.8], "RPBE": [0.11, 0.78, 6.0, 7.3, 8.1], "bonds_at_the_saddle": "C–H 1.61 Å", "log10_prefactor": 14.1}, {"step": "CCHCH2CCCH2CHC* → CCHCH2CCCHCHC* + H*", "rev-vdW-DF2": [-0.51, 0.56, 8.4, 9.3, 9.9], "r²SCAN+rVV10": [-0.62, 0.53, 8.8, 9.6, 10.1], "optB88-vdW": [-0.47, 0.63, 7.6, 8.6, 9.3], "RPBE": [-0.52, 0.56, 8.4, 9.3, 9.9], "bonds_at_the_saddle": "C–H 1.52 Å", "log10_prefactor": 14.2}, {"step": "CH2C(O)CHC(CH)O* → CH2C(O)CHC(C)O* + H*", "rev-vdW-DF2": [-0.25, 0.59, 8.3, 9.2, 9.8], "r²SCAN+rVV10": [-0.29, 0.62, 8.0, 9.0, 9.6], "optB88-vdW": [-0.18, 0.69, 7.2, 8.3, 9.1], "RPBE": [-0.32, 0.57, 8.6, 9.4, 10.0], "bonds_at_the_saddle": "C–H 1.46 Å", "log10_prefactor": 14.4}, {"step": "CCHCH2CCCHCHC* → CCH2CHC* + CCHCHC*", "rev-vdW-DF2": [-0.07, 1.6, -3.7, -0.7, 1.4], "r²SCAN+rVV10": [-0.24, 1.55, -3.2, -0.3, 1.7], "optB88-vdW": [0.0, 1.69, -4.6, -1.5, 0.7], "RPBE": [-0.09, 1.65, -4.2, -1.1, 1.0], "bonds_at_the_saddle": "C–C 1.97 Å", "log10_prefactor": 13.4}, {"step": "CH2C(O)CHC(C)O* → CHC(O)CHC(C)O* + H*", "rev-vdW-DF2": [0.17, 0.86, 5.3, 6.6, 7.6], "r²SCAN+rVV10": [0.09, 0.85, 5.4, 6.7, 7.7], "optB88-vdW": [0.29, 0.99, 4.0, 5.6, 6.7], "RPBE": [0.39, 1.09, 2.9, 4.7, 6.0], "bonds_at_the_saddle": "C–H 1.61 Å", "log10_prefactor": 14.2}, {"step": "CHC(O)CHC(C)O* → CC(O)CHC(C)O* + H*", "rev-vdW-DF2": [-0.59, 0.54, 9.0, 9.8, 10.4], "r²SCAN+rVV10": [-0.66, 0.52, 9.1, 9.9, 10.4], "optB88-vdW": [-0.49, 0.62, 8.1, 9.0, 9.7], "RPBE": [-0.63, 0.51, 9.3, 10.0, 10.6], "bonds_at_the_saddle": "C–H 1.53 Å", "log10_prefactor": 14.5}, {"step": "CC(O)CHC(C)O* → CHC(C)O* + CCO*", "rev-vdW-DF2": [0.15, 1.38, 0.2, 2.7, 4.5], "r²SCAN+rVV10": [0.2, 1.6, -2.2, 0.8, 2.8], "optB88-vdW": [0.11, 1.29, 1.1, 3.5, 5.1], "RPBE": [-0.28, 1.0, 4.3, 6.1, 7.3], "bonds_at_the_saddle": "C–C 1.95 Å", "log10_prefactor": 14.8}, {"step": "CCH2CHC* → CCHCHC* + H*", "rev-vdW-DF2": [-0.33, 0.63, 8.0, 8.9, 9.6], "r²SCAN+rVV10": [-0.41, 0.62, 8.1, 9.0, 9.6], "optB88-vdW": [-0.25, 0.74, 6.9, 8.0, 8.7], "RPBE": [-0.19, 0.75, 6.7, 7.8, 8.6], "bonds_at_the_saddle": "C–H 1.41 Å", "log10_prefactor": 14.4}, {"step": "CHC(C)O* → CCO* + CH*", "rev-vdW-DF2": [-0.44, 0.91, 4.3, 5.9, 7.1], "r²SCAN+rVV10": [-0.55, 0.96, 3.8, 5.5, 6.7], "optB88-vdW": [-0.31, 1.03, 3.0, 4.9, 6.2], "RPBE": [-0.28, 1.11, 2.2, 4.2, 5.6], "bonds_at_the_saddle": "C–C 1.88 Å", "log10_prefactor": 13.9}, {"step": "CCO* → CO* + C*", "times": "2", "rev-vdW-DF2": [-0.96, 0.45, 8.7, 9.5, 10.1], "r²SCAN+rVV10": [-1.08, 0.47, 8.5, 9.4, 10.0], "optB88-vdW": [-0.93, 0.45, 8.7, 9.5, 10.1], "RPBE": [-1.0, 0.44, 8.8, 9.6, 10.2], "bonds_at_the_saddle": "C–C 1.90 Å", "log10_prefactor": 13.5}, {"step": "CH* → C* + H*", "rev-vdW-DF2": [-0.16, 0.72, 6.8, 7.9, 8.7], "r²SCAN+rVV10": [-0.24, 0.72, 6.8, 7.9, 8.7], "optB88-vdW": [-0.09, 0.81, 5.8, 7.1, 8.0], "RPBE": [-0.11, 0.77, 6.2, 7.5, 8.3], "bonds_at_the_saddle": "C–H 1.37 Å", "log10_prefactor": 14.2}, {"step": "C* + O* → CO*", "times": "3", "rev-vdW-DF2": [-0.45, 1.25, -0.7, 1.6, 3.3], "r²SCAN+rVV10": [-0.34, 1.33, -1.5, 1.0, 2.7], "optB88-vdW": [-0.59, 1.19, 0.0, 2.2, 3.7], "RPBE": [-0.75, 1.32, -1.4, 1.0, 2.8], "bonds_at_the_saddle": "C–O 2.04 Å", "log10_prefactor": 12.7}, {"step": "CO* → CO(g)", "times": "5", "rev-vdW-DF2": [2.17, 2.17, -6.7, -2.8, -0.1], "r²SCAN+rVV10": [2.37, 2.37, -8.8, -4.5, -1.6], "optB88-vdW": [2.11, 2.11, -6.1, -2.3, 0.3], "RPBE": [1.76, 1.76, -2.3, 0.9, 3.0], "log10_prefactor": 16.3}, {"step": "2 H* → H2*, with no saddle by assumption", "times": "15/2", "note": "Many starts of H2* fell apart as they relaxed on the learned potential PET-MAD, so the simulation lets it split and rejoin with no saddle, beside any path that has one. DFT didn't test that.", "reaction_energy_eV": {"rev-vdW-DF2": 0.54, "r²SCAN+rVV10": 0.6, "optB88-vdW": 0.52, "RPBE": 0.48}}, {"step": "H2* → H2(g)", "times": "15/2", "rev-vdW-DF2": [0.59, 0.59, 8.3, 9.3, 10.0], "r²SCAN+rVV10": [0.75, 0.75, 6.5, 7.8, 8.7], "optB88-vdW": [0.52, 0.52, 9.0, 9.8, 10.4], "RPBE": [0.38, 0.38, 10.5, 11.1, 11.5], "log10_prefactor": 14.4}, {"step": "Rh* → Rh(s)", "reaction_energy_eV": {"rev-vdW-DF2": -0.4, "r²SCAN+rVV10": -0.39, "optB88-vdW": -0.38, "RPBE": -0.34}}]}, {"dose": "H2O", "sum": "2 CCHCHC* + 19 H2O(g) → 8 CO2(g) + 21 H2(g) + 3 O*", "steps": [{"step": "CCHCHC* → CCHCC* + H*", "times": "2", "rev-vdW-DF2": [0.57, 1.16, 3.1, 5.0, 6.3], "r²SCAN+rVV10": [0.58, 1.22, 2.5, 4.5, 5.9], "optB88-vdW": [0.7, 1.3, 1.6, 3.7, 5.2], "RPBE": [0.71, 1.31, 1.5, 3.6, 5.2], "bonds_at_the_saddle": "C–H 1.64 Å", "log10_prefactor": 15.2}, {"step": "CCHCC* → CCHC* + C*", "times": "2", "rev-vdW-DF2": [-0.58, 0.91, 3.8, 5.4, 6.6], "r²SCAN+rVV10": [-0.74, 0.92, 3.6, 5.3, 6.5], "optB88-vdW": [-0.57, 0.94, 3.4, 5.2, 6.4], "RPBE": [-0.64, 0.88, 4.0, 5.7, 6.8], "bonds_at_the_saddle": "C–C 1.96 Å", "log10_prefactor": 13.4}, {"step": "CCHC* → CHC* + C*", "times": "2", "rev-vdW-DF2": [-0.89, 1.06, 2.3, 4.2, 5.6], "r²SCAN+rVV10": [-1.07, 1.0, 3.0, 4.8, 6.0], "optB88-vdW": [-0.8, 1.21, 0.8, 2.9, 4.5], "RPBE": [-0.83, 1.16, 1.3, 3.4, 4.9], "bonds_at_the_saddle": "C–C 1.80 Å", "log10_prefactor": 13.6}, {"step": "H2O(g) → H2O*", "times": "19", "rev-vdW-DF2": [-0.65, 0.0, 5.3, 5.2, 5.2], "r²SCAN+rVV10": [-0.8, 0.0, 5.3, 5.2, 5.2], "optB88-vdW": [-0.65, 0.0, 5.3, 5.2, 5.2], "RPBE": [-0.23, 0.0, 5.3, 5.2, 5.2]}, {"step": "CHC* → C2* + H*", "times": "2", "rev-vdW-DF2": [0.39, 1.05, 3.4, 5.1, 6.4], "r²SCAN+rVV10": [0.32, 1.05, 3.4, 5.2, 6.4], "optB88-vdW": [0.44, 1.11, 2.7, 4.6, 5.9], "RPBE": [0.48, 1.13, 2.5, 4.5, 5.8], "bonds_at_the_saddle": "C–H 1.56 Å", "log10_prefactor": 14.4}, {"step": "C2* → 2 C*", "times": "2", "rev-vdW-DF2": [-0.57, 1.45, -1.9, 0.8, 2.6], "r²SCAN+rVV10": [-0.72, 1.53, -2.7, 0.1, 2.0], "optB88-vdW": [-0.42, 1.48, -2.2, 0.5, 2.3], "RPBE": [-0.5, 1.4, -1.4, 1.2, 2.9], "bonds_at_the_saddle": "C–C 1.93 Å", "log10_prefactor": 13.5}, {"step": "2 H* → H2*, with no saddle by assumption", "times": "21", "values": "as above"}, {"step": "H2* → H2(g)", "times": "21", "values": "as above"}, {"step": "CO2* → CO2(g)", "times": "8", "rev-vdW-DF2": [0.69, 0.69, 9.2, 10.5, 11.4], "r²SCAN+rVV10": [1.05, 1.05, 5.5, 7.4, 8.7], "optB88-vdW": [0.61, 0.61, 10.0, 11.2, 11.9], "RPBE": [-0.37, 0.0, 13.0, 13.1, 13.1], "log10_prefactor": 16.6}, {"step": "H2O* + O* → 2 OH*", "times": "19", "rev-vdW-DF2": [-0.6, 0.07, 11.5, 11.4, 11.3], "r²SCAN+rVV10": [-0.72, 0.03, 11.9, 11.8, 11.6], "optB88-vdW": [-0.62, 0.06, 11.6, 11.5, 11.4], "RPBE": [-0.54, 0.27, 9.4, 9.7, 9.9], "bonds_at_the_saddle": "O–H 1.30 Å, H–O 1.16 Å", "log10_prefactor": 12.0}, {"step": "OH* → H* + O*", "times": "38", "rev-vdW-DF2": [0.11, 0.94, 4.9, 6.4, 7.4], "r²SCAN+rVV10": [0.13, 0.99, 4.3, 5.8, 6.9], "optB88-vdW": [0.13, 1.01, 4.1, 5.7, 6.8], "RPBE": [0.14, 1.09, 3.3, 5.0, 6.2], "bonds_at_the_saddle": "O–H 1.46 Å", "log10_prefactor": 14.6}, {"step": "C* + O* → CO*", "times": "8", "values": "as above"}, {"step": "CO* + O* → CO2*", "times": "8", "rev-vdW-DF2": [0.62, 1.23, -1.0, 1.3, 2.9], "r²SCAN+rVV10": [0.47, 1.14, -0.1, 2.0, 3.5], "optB88-vdW": [0.7, 1.29, -1.7, 0.7, 2.4], "RPBE": [1.05, 1.63, -5.2, -2.2, -0.1], "bonds_at_the_saddle": "C–O 1.89 Å", "log10_prefactor": 12.1}]}]}, "competing_reactions": {"fastest_steps_of_each_reactant_and_ligand": {"Rh(acac)(cod)*": [{"step": "Rh(acac)(cod)* → Rh(cyclo[CCH2CH2CHCHCH2CH2CH])(acac)* + H*", "values": "as above"}, {"step": "Rh(acac)(cod)* → Rh(cyclo[CH2CH2CHCHCH2CHCHCH])(acac)* + H*", "rev-vdW-DF2": [-0.77, 0.4, 10.0, 10.5, 10.9], "r²SCAN+rVV10": [-0.81, 0.38, 10.2, 10.7, 11.1], "optB88-vdW": [-0.8, 0.51, 8.9, 9.6, 10.2], "RPBE": [-0.84, 0.5, 8.9, 9.7, 10.2], "bonds_at_the_saddle": "C–H 1.46 Å", "log10_prefactor": 14.1}, {"step": "Rh(acac)(cod)* → Rh(cod)* + acac*", "rev-vdW-DF2": [-0.76, 0.23, 9.9, 10.3, 10.6], "r²SCAN+rVV10": [-0.7, 0.29, 9.2, 9.7, 10.1], "optB88-vdW": [-0.8, 0.22, 10.0, 10.4, 10.7], "RPBE": [-1.26, 0.25, 9.7, 10.1, 10.5], "bonds_at_the_saddle": "Rh–O 3.16 Å", "log10_prefactor": 12.3}, {"step": "Rh(acac)(cod)* → Rh(acac)(cod)(g)", "rev-vdW-DF2": [3.51, 3.51, -18.9, -12.2, -7.6], "r²SCAN+rVV10": [4.26, 4.26, -26.8, -18.8, -13.2], "optB88-vdW": [3.45, 3.45, -18.3, -11.7, -7.2], "RPBE": [0.16, 0.16, 13.0, 13.1, 13.1], "log10_prefactor": 18.6}], "H2O*": [{"step": "H2O* + O* → 2 OH*", "values": "as above"}, {"step": "acac* + H2O* → Hacac* + OH*", "rev-vdW-DF2": [-0.24, 0.26, 9.8, 10.1, 10.3], "r²SCAN+rVV10": [-0.24, 0.31, 9.2, 9.6, 9.9], "optB88-vdW": [-0.21, 0.23, 10.0, 10.3, 10.5], "RPBE": [-0.18, 0.22, 10.2, 10.4, 10.6], "bonds_at_the_saddle": "O–H 1.29 Å, O–H 1.15 Å", "log10_prefactor": 12.3}, {"step": "H2O* → H2O(g)", "rev-vdW-DF2": [0.65, 0.65, 8.3, 9.4, 10.0], "r²SCAN+rVV10": [0.8, 0.8, 6.8, 8.1, 8.9], "optB88-vdW": [0.65, 0.65, 8.3, 9.3, 10.0], "RPBE": [0.23, 0.23, 12.8, 13.0, 13.1], "log10_prefactor": 15.1}], "acac*": [{"step": "acac* + H2O* → Hacac* + OH*", "values": "as above"}, {"step": "acac* → CH3C(O)CHC(CH2)O* + H*", "rev-vdW-DF2": [-0.22, 0.56, 7.7, 8.5, 9.0], "r²SCAN+rVV10": [-0.31, 0.52, 8.1, 8.8, 9.3], "optB88-vdW": [-0.15, 0.68, 6.4, 7.4, 8.2], "RPBE": [0.04, 0.82, 4.9, 6.2, 7.1], "bonds_at_the_saddle": "C–H 1.45 Å", "log10_prefactor": 13.4}], "cod*": [{"step": "cod* → cyclo[CH2CH2CHCHCH2CHCHCH]* + H*", "rev-vdW-DF2": [-0.4, 0.34, 10.2, 10.6, 10.9], "r²SCAN+rVV10": [-0.5, 0.29, 10.7, 11.0, 11.2], "optB88-vdW": [-0.35, 0.43, 9.2, 9.8, 10.2], "RPBE": [-0.14, 0.59, 7.5, 8.4, 9.0], "bonds_at_the_saddle": "C–H 1.37 Å", "log10_prefactor": 13.6}, {"step": "cod* → cyclo[CCH2CH2CHCHCH2CH2CH]* + H*", "rev-vdW-DF2": [-0.22, 0.4, 9.7, 10.2, 10.6], "r²SCAN+rVV10": [-0.31, 0.39, 9.8, 10.3, 10.6], "optB88-vdW": [-0.05, 0.56, 8.0, 8.8, 9.4], "RPBE": [0.02, 0.67, 6.9, 7.8, 8.5], "bonds_at_the_saddle": "C–H 1.57 Å", "log10_prefactor": 13.8}, {"step": "cod* → cod(g)", "rev-vdW-DF2": [2.73, 2.73, -10.5, -5.5, -2.0], "r²SCAN+rVV10": [3.17, 3.17, -15.2, -9.4, -5.3], "optB88-vdW": [2.69, 2.69, -10.1, -5.2, -1.7], "RPBE": [0.95, 0.95, 8.3, 10.1, 11.2], "log10_prefactor": 18.5}]}, "the_precursor_alone": {"about": "One dose and purge of the precursor on the clean face at 400 °C, in rev-vdW-DF2's simulation.", "gases_given_off_less_taken_up_per_nm2": {"H2(g)": 12, "CO(g)": 2.9, "Rh(acac)(cod)(g)": -1.4}, "left_on_each_nm2": {"CCHCC*": 2.7, "CCHC*": 1.1, "C*": 0.86, "C2*": 0.26, "CCHCHC*": 0.12}, "one_of_its_routes": "Rh(acac)(cod)(g) → Rh(s) + 2 CCHCC* + 2 CO(g) + 17/2 H2(g) + 3 C*", "steps": [{"step": "Rh(acac)(cod)(g) → Rh(acac)(cod)*", "values": "as above"}, {"step": "Rh(acac)(cod)* → Rh(cyclo[CCH2CH2CHCHCH2CH2CH])(acac)* + H*", "values": "as above"}, {"step": "Rh(cyclo[CCH2CH2CHCHCH2CH2CH])(acac)* → Rh(acac)* + cyclo[CCH2CH2CHCHCH2CH2CH]*", "values": "as above"}, {"step": "cyclo[CCH2CH2CHCHCH2CH2CH]* → cyclo[CCH2CH2CHCHCHCH2CH]* + H*", "values": "as above"}, {"step": "cyclo[CCH2CH2CHCHCHCH2CH]* → cyclo[CCCH2CH2CHCHCHCH2]* + H*", "values": "as above"}, {"step": "cyclo[CCCH2CH2CHCHCHCH2]* → cyclo[CCCH2CH2CCHCHCH2]* + H*", "values": "as above"}, {"step": "cyclo[CCCH2CH2CCHCHCH2]* → cyclo[CCCH2CHCCHCHCH2]* + H*", "values": "as above"}, {"step": "Rh(acac)* → Rh(CH3C(O)CHC(CH2)O)* + H*", "values": "as above"}, {"step": "Rh(CH3C(O)CHC(CH2)O)* → Rh* + CH3C(O)CHC(CH2)O*", "values": "as above"}, {"step": "cyclo[CCCH2CHCCHCHCH2]* → cyclo[CCCH2CHCCCHCH2]* + H*", "values": "as above"}, {"step": "cyclo[CCCH2CHCCCHCH2]* → CCHCH2CCCH2CHC*", "values": "as above"}, {"step": "CH3C(O)CHC(CH2)O* → CH2C(O)CHC(CH2)O* + H*", "values": "as above"}, {"step": "CH2C(O)CHC(CH2)O* → CH2C(O)CHC(CH)O* + H*", "values": "as above"}, {"step": "CCHCH2CCCH2CHC* → CCHCH2CCCHCHC* + H*", "values": "as above"}, {"step": "CH2C(O)CHC(CH)O* → CH2C(O)CHC(C)O* + H*", "values": "as above"}, {"step": "CCHCH2CCCHCHC* → CCH2CHC* + CCHCHC*", "values": "as above"}, {"step": "CH2C(O)CHC(C)O* → CHC(O)CHC(C)O* + H*", "values": "as above"}, {"step": "CHC(O)CHC(C)O* → CC(O)CHC(C)O* + H*", "values": "as above"}, {"step": "CC(O)CHC(C)O* → CHC(C)O* + CCO*", "values": "as above"}, {"step": "CCH2CHC* → CCHCHC* + H*", "values": "as above"}, {"step": "CHC(C)O* → CCO* + CH*", "values": "as above"}, {"step": "CCHCHC* → CCHCC* + H*", "times": "2", "values": "as above"}, {"step": "CCO* → CO* + C*", "times": "2", "values": "as above"}, {"step": "CO* → CO(g)", "times": "2", "values": "as above"}, {"step": "CH* → C* + H*", "values": "as above"}, {"step": "2 H* → H2*, with no saddle by assumption", "times": "17/2", "values": "as above"}, {"step": "H2* → H2(g)", "times": "17/2", "values": "as above"}, {"step": "Rh* → Rh(s)", "values": "as above"}]}, "by_thermodynamics": {"about": "Each reactant's most favourable overall reaction by itself or with the film, whatever its rate, among the calculated solids and this network's gases, by rev-vdW-DF2's free energy at 300 °C.", "Rh(acac)(cod)": {"reaction": "Rh(acac)(cod)(g) → Rh(s) + 29/4 C(s) + CO2(g) + 19/4 CH4(g)", "electronic energy, and free energy at 200, 300 and 400 °C with each gas at 1 bar, in eV": {"rev-vdW-DF2": [-4.42, -7.87, -8.51, -9.13], "r²SCAN+rVV10": [-4.42, -7.87, -8.51, -9.14], "optB88-vdW": [-4.48, -7.93, -8.57, -9.19], "RPBE": [-4.36, -7.81, -8.45, -9.07]}, "agreement": "The functionals agree on the sign at 300 °C, where they differ by up to 0.12 eV, or 1% of its mean size."}, "H2O": "none"}, "decomposition_in_the_gas": {"method": "Single points in Gaussian bases in our DFT code, on PBE0-D3(BJ) structures, for the single steps that a search with the learned potential OrbMol-v2 found likeliest. Saddles have transition-state theory's rates, and bonds that break without one a ceiling, from rejoining at every collision. The rates are for 10 Pa of the vapour in 100 Pa of N2, and are forward ones alone, so less is lost where the products rejoin. Surfaces, chains and routes of several steps aren't counted, and can be far faster. Against 5 measured rates of silanes' and aluminium alkyls' eliminations at high pressure, the rates were off by a mean factor of 18.1 in ωB97M-V, 19.8 in PBE0-D3(BJ) and 86.0 in r²SCAN-D4. As free-energy barriers, in ωB97M-V, 8 differences between them of over 0.2 eV (0.68 on average) were 29% off, and 100% had the right sign. So ωB97M-V missed our pass mark (tenfold, with differences under 50% off and 85% right in sign). No transition metal's rate was checked, nor the slowing at low pressure. These rates aren't in the simulation.", "Rh(acac)(cod)": {"fastest_at_400_°C": "Rh(acac)(cod) → Rh(CH3)(cod) + CH3C(O)CHCO", "doubts": ["A cyclic diene can pass its hydrogens to the metal and on to another ligand, or lose them as H2, in several steps, which the total lacks."], "log10 of a ceiling on the calculated channels' forward rate per second at 200, 300 and 400 °C": {"ωB97M-V": [-12.1, -6.2, -2.0], "PBE0-D3(BJ)": [-12.2, -6.2, -2.1], "r²SCAN-D4": [-12.0, -6.1, -1.9], "ωB97M(2)": [-13.1, -7.0, -2.7], "CCSD(T)": [-12.6, -6.6, -2.4]}}, "H2O": {"fastest_at_400_°C": "H2O → OH + H", "log10 of a ceiling on the calculated channels' forward rate per second at 200, 300 and 400 °C": {"ωB97M-V": [-45.4, -36.0, -29.4], "PBE0-D3(BJ)": [-44.1, -35.0, -28.5], "r²SCAN-D4": [-44.1, -34.9, -28.5], "ωB97M(2)": [-45.7, -36.3, -29.6], "CCSD(T)": [-45.7, -36.3, -29.6]}}}}, "simulated_growth": {"about": "Simulated every 25 °C. Growth is the metal's atoms a nm² in the last cycle, and counts from 0.15. It's unlimited, as in chemical vapour deposition, if it's over 30 or if a dose of the precursor by itself still deposits over a quarter as much after 200 to 1,900 s of it, on the shared steps, which lack any traps or routes that this cycle's add. That deposit may then still be changing, by tenfold or more. What one reactant deposits otherwise is named at about that share, and etching is a net loss of the metal. Such rates assume an endless supply of gas. Self-limited growth needn't be saturated, since the cycle may clear the residues that stop a reactant by itself. A window is where growth is self-limited, the metal's share of the deposit is within 9 at.% of the film's, the precursor doesn't go on depositing with its residues, and no foreign solid is named. One is named only if it's favoured at the end of every dose (in unlimited growth, of the precursor's), among the elements and the incomplete set of compounds, nearly all binary, that were calculated. The face also has to hold over one atom a nm² of each of its foreign elements, even if only in whole ligands, so a solid may be favoured within a window too. Of several, the one that gains most for each of its atoms is named, though another may be more stable. Where the cycles swing, and no solid passes that test in all of them, one that passes it in over half of them is named. All four functionals put every checked deposition from a halide, a carbonyl or RuO4 too far uphill, by about half of its enthalpy's mean size, so a lack of growth, or etching, may be false even where they agree.", "doubt": "In the model all sites are alike, and each fragment and top has the best place that was found, so on this face every site can act as the step's edge, and the terraces have no paths of their own. As the precursor lands, a ligand already lets go of much of its hold on the metal, so its binding includes that, and its first barriers aren't those of the whole molecule. Whether a search finds such a form is partly chance, and can make similar precursors' binding differ by over 2 eV. The precursor's carbon has no sink in the model's main runs, so any that stays shuts the face, and limits the growth by assumption. A lack of deposition by the precursor alone, or a window's upper end, is therefore no sign that it's stable. In the other limit, if its carbon can also become graphite with no barrier, which may be too easy, the precursor alone first goes on depositing at 275 °C in rev-vdW-DF2. Only bare C atoms and chains become graphite, so any other fragments can jam the face, and delay that by over 100 K. At 275 °C in r²SCAN+rVV10 the cycles don't settle, but swing, and their mean is given. Such swings need the model's uniform layer, and may not be real. Whether rev-vdW-DF2 has a window rests on which adsorbates are assumed to crowd each other.", "rev-vdW-DF2": {"outcomes": {"50 to 175 °C": "no growth of Rh, with solid C favoured", "200 °C": "no growth of Rh", "225 to 650 °C": "self-limited growth"}, "°C": [100, 150, 200, 250, 300, 350, 400], "Rh in a cycle": [0, 0, 0.045, 1.6, 1.6, 1.6, 1.6], "Rh from the precursor alone, with no sink for its carbon": [0, 0, 0, 0, 0, 0, 0], "Rh from the precursor alone, if its residues can form solids, and its carbon graphite, with no barrier": [0, 0, 0, 0, 3.1, 3.8, 12], "C left in broken ligands by its first dose": [18, 17, 17, 17, 16, 16, 16], "at_200_°C_where_the_cycles_give_no_growth": {"left_on_each_nm2": {"CCHC*": 5.3, "O*": 4.8, "C2*": 0.067}, "most_limiting_step": "C2* + O* → CCO*, in the dose and purge of H2O. Its barrier on the bare face is 1.77 eV. Made ten times faster both ways, it raises the growth a few cycles later from 0.045 to 0.15, the most of 42 tried that pile up no residue. Over the last 20 of 200 more cycles the mean growth is 0.16 with that haste, and 0.045 without."}}, "r²SCAN+rVV10": {"outcomes": {"50 to 175 °C": "no growth of Rh, with solid C favoured", "200 to 225 °C": "no growth of Rh", "250 to 650 °C": "self-limited growth"}, "°C": [100, 150, 200, 250, 300, 350, 400], "Rh in a cycle": [0, 0, 0.0097, 0.61, 1.6, 1.6, 1.7], "Rh from the precursor alone, with no sink for its carbon": [0, 0, 0, 0, 0, 0, 0], "Rh from the precursor alone, if its residues can form solids, and its carbon graphite, with no barrier": [0, 0.012, 0, 0, 0, 2.5, 5.1], "where_the_layer_swings_from_cycle_to_cycle_so_that_the_last_ones'_mean_is_given": "275 °C", "C left in broken ligands by its first dose": [18, 18, 16, 16, 16, 16, 16], "at_225_°C_where_the_cycles_give_no_growth": {"left_on_each_nm2": {"CCHC*": 5.1, "O*": 4.0, "C2*": 0.17, "CHCHC*": 0.061}, "most_limiting_step": "C2* + O* → CCO*, in the dose and purge of H2O. Its barrier on the bare face is 1.87 eV. Made ten times faster both ways, it raises the growth a few cycles later from 0.063 to 0.34, the most of 44 tried that pile up no residue. Over the last 20 of 200 more cycles the mean growth is 0.35 with that haste, and 0.063 without."}}, "optB88-vdW": {"outcomes": {"50 to 150 °C": "no growth of Rh, with solid C favoured", "175 to 200 °C": "no growth of Rh", "225 to 650 °C": "self-limited growth"}, "°C": [100, 150, 200, 250, 300, 350, 400], "Rh in a cycle": [0, 0, 0.05, 1.6, 1.8, 1.8, 1.9], "Rh from the precursor alone, with no sink for its carbon": [0, 0, 0, 0, 0, 0, 0], "Rh from the precursor alone, if its residues can form solids, and its carbon graphite, with no barrier": [0, 0, 0, 0.66, 2.9, 4.4, 6.0], "earlier_cycles_that_did_grow_where_the_last_doesn't,_if_ten_or_more": {"200 °C": 10}, "C left in broken ligands by its first dose": [18, 18, 18, 17, 17, 17, 16], "at_200_°C_where_the_cycles_give_no_growth": {"left_on_each_nm2": {"CCHC*": 5.2, "O*": 4.1, "CHCHC*": 0.098, "C2*": 0.086}, "most_limiting_step": "C2* + O* → CCO*, in the dose and purge of H2O. Its barrier on the bare face is 1.73 eV. Made ten times faster both ways, it raises the growth a few cycles later from 0.05 to 0.15, the most of 42 tried that pile up no residue. Over the last 20 of 200 more cycles the mean growth is 0.15 with that haste, and 0.05 without."}}, "RPBE": {"outcomes": {"50 to 100 °C": "no growth of Rh, with solid C favoured", "125 to 250 °C": "no growth of Rh", "275 to 650 °C": "self-limited growth"}, "°C": [100, 150, 200, 250, 300, 350, 400], "Rh in a cycle": [0, 0.0063, 0.02, 0.13, 0.27, 0.33, 0.34], "Rh from the precursor alone, with no sink for its carbon": [0, 0, 0, 0, 0, 0, 0], "Rh from the precursor alone, if its residues can form solids, and its carbon graphite, with no barrier": [0, 0.0066, 0.0087, 0.011, 0.015, 0.019, 0.024], "C left in broken ligands by its first dose": [3.1, 1.9, 1.6, 1.1, 1.1, 1.1, 1.1], "at_250_°C_where_the_cycles_give_no_growth": {"left_on_each_nm2": {"O*": 3.9}, "most_limiting_step": "Rh(acac)(cod)* → Rh(cyclo[CCH2CH2CHCHCH2CH2CH])(acac)* + H*, in the dose and purge of Rh(acac)(cod). Its barrier on the bare face is 0.28 eV. Made ten times faster both ways, it raises the growth a few cycles later from 0.13 to 0.22, the most of 36 tried that pile up no residue. Over the last 20 of 200 more cycles the mean growth is 0.22 with that haste, and 0.13 without."}}, "rev-vdW-DF2, if every adsorbate crowds every other": {"50 to 475 °C": "no growth of Rh, with solid C favoured", "500 to 650 °C": "self-limited growth"}}, "one_simulated_cycle": {"about": "Cycle 3 of rev-vdW-DF2's simulation at 325 °C, on each nm². Only the largest amounts are given.", "doses": [{"dose": "Rh(acac)(cod)", "gases_given_off_less_taken_up": {"H2(g)": 6.2, "H2O(g)": 6.0, "CO(g)": 4.0, "Rh(acac)(cod)(g)": -1.6, "CO2(g)": 0.0057}, "left_after_its_purge": {"CCHCHC*": 1.9, "CCHCC*": 1.7, "C*": 1.4, "CCHC*": 0.27}}, {"dose": "H2O", "gases_given_off_less_taken_up": {"H2(g)": 43, "H2O(g)": -40, "CO2(g)": 17, "CO(g)": 0.011}, "left_after_its_purge": {"O*": 6.9}}]}, "simulated_window_up_to_400_°C": {"rev-vdW-DF2": "225 to 400 °C", "r²SCAN+rVV10": "250 to 400 °C", "optB88-vdW": "225 to 400 °C", "RPBE": "275 to 400 °C", "agreement": "All have one, and share 275 to 400 °C.", "rev-vdW-DF2, if every adsorbate crowds every other": "none", "what the precursor's own deposition leaves of each window if its carbon can also become graphite with no barrier": {"rev-vdW-DF2": "225 to 250 °C", "r²SCAN+rVV10": "250 to 325 °C", "optB88-vdW": "225 °C", "RPBE": "275 to 400 °C"}, "caveat": "Within rev-vdW-DF2's window, a long dose of the precursor by itself favours solid C. It might go on decomposing on that solid, which the model can't show, so a real window may end far lower.", "solids_within_a_cycle": "At 325 °C rev-vdW-DF2 favours solid C after Rh(acac)(cod), by 0.91 eV an atom. The model keeps such atoms on top, for another dose to remove, so a real film may be less pure, or that solid."}}